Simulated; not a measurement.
{"formula": "Sc2TeSe2", "space_group": "Immm", "property": "band gap under pressure", "method": {"name": "r²SCAN+rVV10, from cells of slightly less and more volume with the shape and atoms relaxed, at 0 K", "program": "dft", "known_error": "In our tests of r²SCAN on nine mostly stiff crystals without moments, the gap's dE/d ln V was on average 1.0 eV from the measured one and its dE/dP 7 meV per GPa, though a soft crystal's error per GPa can be many times that."}, "notes": ["The slopes leave out spin–orbit coupling, which can change them.", "The remaining notes are on the crystal's structure and ground state.", "Without spin–orbit coupling, a narrow gap in r²SCAN+rVV10 of a compound of Sb, Te, Hg or Tl can be too wide as well as too narrow.", "With spin–orbit coupling a gap in r²SCAN+rVV10 is usually too narrow, so it needn't be nearer the real one than the gap without."], "structure": {"cell": {"a": 3.96, "b": 5.354, "c": 12.522}, "sites": [["Sc", "4i", 0, 0, 0.1687], ["Te", "2b", 0, 0.5, 0.5], ["Se", "4j", 0.5, 0, 0.3142]], "relaxed_in": "r²SCAN+rVV10", "starting_structure": "a calculated one, made by putting other elements into a structure from the Materials Project or the Crystallography Open Database and relaxing it with the learned potential PET-OMat"}, "values": {"gap_slope_with_pressure_meV_per_GPa": -98.9, "gap_slope_with_log_volume_eV": 4.56, "least_direct_gap_slope_with_log_volume_eV": 1.51, "hydrostatic_bulk_modulus_GPa": 46.1}, "ground_state": {"method": "r²SCAN+rVV10", "program": "dft", "energy_above_hull_meV_per_atom": 33, "band_gap_eV": 0.9, "band_gap_with_spin_orbit_eV": 0.75, "magnetic_order": "none"}, "notes_on_the_results": {"notes": ["With 2% less and more volume (steps of 0.02 in ln V), and the shape and atoms relaxed, the pressure changes by +0.95 and −0.89 GPa, which is a bulk modulus of 46.1 GPa. Each 1% of volume changes a by 0.27%, b by 0.19% and c by 0.54%.", "The r²SCAN+rVV10 gap changes by −94 meV when squeezed and by +89 meV when stretched, so dE/d ln V is 4.56 eV and dE/dP is −98.9 meV per GPa.", "The least direct gap changes by −30 meV when squeezed and by +30 meV when stretched, so its dE/d ln V is 1.51 eV and its dE/dP is −32.7 meV per GPa."]}, "run_times": {"this_property": ["r²SCAN+rVV10 relaxation in a fixed cell, 6 runs (5 atoms, 320 k-points): from 6 s to 10 s (both of those: 2 steps) on 16 vCPUs (AMD EPYC), summing to 49 s.", "r²SCAN+rVV10 single point with band energies, 3 runs (5 atoms): from 9 s (72 k-points, bands at 44 k-points) to 11 s (200 k-points, bands at 45 k-points) on 4 vCPUs (AMD EPYC), summing to 30 s.", "Together these used 15 vCPU-minutes."]}}